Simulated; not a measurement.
{"formula": "TiTa5W2", "space_group": "I4/mmm", "property": "Bader charges", "method": {"name": "r²SCAN, with Bader's analysis of the density", "program": "our DFT code", "known_error": "In our tests on over 100 crystals, our DFT code's and VASP's mean charges of an element differed by 0.01 e in the median, and by about 0.3 e at most, in perchlorates, where our DFT code's match a calculation with all the electrons."}, "notes": ["Sites are numbered by element in the order of the structure's list, and are given only where an element's atoms differ by 0.05 e or more.", "A Bader charge is not an oxidation state: in a salt it's usually smaller, and in an alloy it also counts how the atoms share the space.", "Our own script averages the atoms' charges, and gives any maximum of the density on a bond between two like atoms of a non-metal or metalloid to those atoms.", "Electrons between the atoms, as in an electride, count as an atom's unless the density has a maximum there.", "The values leave out spin–orbit coupling."], "caution": "The crystal's structure or ground state is in some doubt; see the notes after the results.", "structure": {"cell": {"a": 4.586, "c": 13.183}, "sites": [["Ti", "2a", 0, 0, 0], ["Ta", "2b", 0, 0, 0.5], ["Ta", "8g", 0, 0.5, 0.1304], ["W", "4e", 0, 0, 0.249]], "relaxed_in": "r²SCAN", "starting_structure": "a calculated one from the Alexandria database"}, "values": {"mean_charges_e": {"Ti": 1.08, "Ta": 0.11, "W": -0.82}, "charges_of_unlike_sites_e": {"Ta1": -0.38, "Ta2": 0.23}, "mean_basin_volumes_Å3": {"Ti": 11.1, "Ta": 17.7, "W": 19.4}}, "ground_state": {"method": "r²SCAN", "program": "our DFT code", "energy_above_hull_meV_per_atom": 38, "magnetic_order": "none", "kind_of_order_is_decided_in_this_method": false}, "notes_on_the_results": {"notes": ["The remaining notes are on the crystal's structure and ground state.", "The magnetic order is undecided, since the lowest states are too close to rank with confidence."]}, "run_times": {"this_property": ["Our DFT code, r²SCAN single point with Bader charges (8 atoms, 784 k-points): 51 s on 4 vCPUs (AMD EPYC)."]}}